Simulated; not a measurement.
{"formula": "Ba2SmInTe5", "space_group": "Cmc2_1", "property": "the gap and the moments in HISS, a hybrid with two range separations", "method": {"name": "a middle-range hybrid, starting from the crystal as relaxed in r²SCAN+rVV10", "program": "dft", "run_in": "HISS", "in_general": "HISS has exact exchange only at middle range (Lucero et al., 2012). Spin–orbit coupling and zero-point motion are left out. Allowing for those, in our tests it usually beat HSE06 in main-group semiconductors above 1.5 eV (tetrahedral ones mostly within 0.3), copper and silver halides, and wide-gap ionic crystals, though there it stays too narrow. Narrower gaps were too wide, and transition-metal oxides' by up to 3 eV. The DFT code gives the levels and the moments, and our own scripts find the band edges among them.", "caveats": ["The 4f electrons of Sm are held in the core, so these bands lack their levels, some of which may really lie inside a gap.", "Spin–orbit coupling, which is left out, may narrow this gap. In our tests on 257 tellurides, pooled over methods from PBE and r²SCAN to hybrids and G₀W₀, it took 0.2 eV off the gap in the median, and up to 0.6.", "The authors of HISS fitted its three parameters partly to the band gaps of a small set of solids, and this crystal may have been among them.", "Our PAW files hold the 4f electrons of Sm in the core, as those of a trivalent ion, so its 4f moments and levels are left out unless a method treats that shell by name."]}, "notes": ["The DFT code calculated the crystal as relaxed in r²SCAN+rVV10, with no atom moved, in HISS, which has exact exchange only at middle range, on PBE: at most 36%, where two electrons are 0.8 Å apart, and none where they meet or are far apart.", "The 4f electrons of Sm are held in the core, so these bands lack their levels, some of which may really lie inside a gap."], "values": {"band_gap_by_HISS_in_eV": 1.61, "excess_of_the_least_direct_gap_over_the_band_gap_by_HISS_in_eV": 0}, "structure": {"cell": {"a": 4.571, "b": 20.313, "c": 14.19}, "sites": [["Ba", "4a", 0, 0.1186, 0], ["Ba", "4a", 0, 0.1292, 0.3657], ["Sm", "4a", 0, 0.2091, 0.6646], ["In", "4a", 0, 0.4437, 0.2482], ["Te", "4a", 0, 0.0474, 0.6315], ["Te", "4a", 0, 0.2923, 0.018], ["Te", "4a", 0, 0.3107, 0.3204], ["Te", "4a", 0, 0.358, 0.6808], ["Te", "4a", 0, 0.4959, 0.9205]], "relaxed_in": "r²SCAN+rVV10", "starting_structure": "a measured one from the Crystallography Open Database"}, "notes_on_the_results": {"notes": ["Band gap (HISS): 1.61 eV, direct, at Γ. Spin–orbit coupling, which is left out, may narrow this gap. In our tests on 257 tellurides, pooled over methods from PBE and r²SCAN to hybrids and G₀W₀, it took 0.2 eV off the gap in the median, and up to 0.6. r²SCAN+rVV10's own gap is 1.01 eV, and direct."]}, "run_times": {"this_calculation": ["HISS single point with band energies (18 atoms, 24 k-points, bands at 2 k-points): 3.6 min on 32 vCPUs (AMD EPYC)."]}}